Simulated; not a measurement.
{"molecule": "PdF(acac)", "what": "The cross section and rate for the ionisation of (acetylacetonato)fluoropalladium by electrons, with its polarisability, in the gas", "formula": "C5H7FO2Pd", "ligands": {"acac": "acetylacetonato"}, "about": "Each species is calculated as one molecule in vacuum, in its lowest form found. Molecules are chosen to fill series, and some have never been made.", "series": ["The ions of MF(acac), in the gas", "The ions of Pd(acac)X, in the gas", "The ions of PdFX, in the gas", "The ions of PdF₂₋ₙ(acac)ₙ, in the gas"], "method": {"structure": "The lowest form found of the neutral, a singlet, from starts that the learned potential OrbMol-v2 proposed. It was relaxed in ωB97X-D3(BJ), in PySCF.", "cross_section": "The binary-encounter-Bethe (BEB) model of Kim and Rudd (Phys. Rev. A 50, 3954), a formula with no fitted constant, on the binding and kinetic energies of Hartree–Fock orbitals from PySCF 2.15.1. Those are in def2-TZVP. The level with the largest share (95%) of the orbital that ωB97X-D3(BJ)'s ion lacks is moved to ωB97M-V's vertical ionisation energy, as is any that lies above that, and the others keep Hartree–Fock's energies, which are often too deep. The rates depend strongly on those levels, so they're rougher than the peak. It's the total over all the ions that a collision gives, but leaves out excitation followed by autoionisation. Orbitals of like energies are listed together. Atoms beyond Ne have that basis uncontracted, and SBKJC core potentials, after Huo and Kim (Chem. Phys. Lett. 319, 576). Ionisation from those cores is left out.", "on_G₀W₀'s_levels": "The same sum, on ωB97X-D3(BJ)'s orbitals in that basis, with their binding energies from PySCF's G₀W₀ (density-fitted, by analytic continuation), and with no level moved. Each estimates a band of the photoelectron spectrum, without spin–orbit coupling, though beyond about 20 eV a real band often breaks up into satellites. Levels that DFT puts deeper than 40 eV only keep DFT's energies, and are marked so. A level's make-up is Löwdin's, in the free atoms' orbitals.", "dipole_and_polarisability": "ωB97M-V without its VV10 term, in PySCF, with all electrons in x2c-TZVPPall and diffuse functions. The polarisability is the electronic part alone, from the dipole in small static fields."}, "checks_against_measurements": ["On 1 measured peak cross section of a transition metal's compound, BEB on Hartree–Fock's levels is off by 0.30 Å² (2.0%), but that is too few to judge. BEB on G₀W₀'s levels is off by 9.7%.", "The rates, and the cross sections away from the peak, aren't checked.", "On 23 measured first photoelectron bands of transition metals' compounds (mostly closed shells), G₀W₀ is off by a mean of 0.25 eV (2.6%) and at most 0.7 eV, which passes the limit of 5% that was set beforehand. Their deeper levels aren't checked.", "On 16 measured polarisabilities (of hydrides, halides, three metallocenes and OsO4), ωB97M-V is off by a mean of 0.31 Å³ (3.6%), which passes the limit of 6% that was set beforehand, as do its trends. It had no case like this one, so this counts as unchecked."], "vertical_ionisation_energy_eV": {"ωB97M-V": 9.08, "PBE0-D3(BJ)": 8.85, "r²SCAN-D4": 8.48, "B2GP-PLYP-D3(BJ)": 9.21}, "Hartree–Fock_orbitals_[binding_eV,kinetic_eV,electrons]": [[9.8, 40.1, 2, "moved to the ionisation energy"], [11.9, 70.9, 2], [12.7, 87.4, 2], [12.8, 68.2, 2], [13.2, 74.2, 2], [13.3, 84.3, 2], [14.0, 69.1, 2], [14.7, 57.5, 2], [14.8, 69.4, 2], [15.2, 50.0, 2], [15.4, 36.5, 2], [15.8, 33.5, 2], [16.0, 58.8, 4], [16.6, 60.7, 2], [16.9, 39.8, 2], [17.0, 48.8, 2], [17.5, 39.3, 2], [18.9, 41.1, 2], [19.5, 50.8, 2], [20.9, 54.6, 2], [22.6, 47.9, 2], [26.5, 37.6, 2], [28.1, 40.4, 2], [29.5, 44.9, 2], [38.2, 72.0, 4], [38.9, 102.5, 2], [71.2, 70.8, 6], [110.6, 44.9, 2], [307.2, 435.9, 10], [560.0, 794.4, 4], [711.9, 1013.4, 2]], "BEB_cross_section_Å²": {"10 eV": 0.133, "12 eV": 0.435, "15 eV": 1.36, "20 eV": 4.57, "30 eV": 10.4, "50 eV": 16.1, "70 eV": 18.0, "100 eV": 18.4, "200 eV": 15.7, "500 eV": 9.78, "1000 eV": 6.08}, "its_peak": {"eV": 92, "Å²": 18.4}, "BEB_rate_coefficient_for_Maxwellian_electrons_m³_per_s": {"kT = 2 eV": {"value": 2.8e-16, "with_the_methods'_highest_and_lowest_ionisation_energies": [2.6e-16, 3.7e-16]}, "kT = 3 eV": {"value": 2.3e-15, "with_the_methods'_highest_and_lowest_ionisation_energies": [2.3e-15, 2.7e-15]}, "kT = 5 eV": {"value": 1.7e-14, "with_the_methods'_highest_and_lowest_ionisation_energies": [1.7e-14, 1.8e-14]}, "kT = 10 eV": {"value": 1e-13, "with_the_methods'_highest_and_lowest_ionisation_energies": [1e-13, 1.1e-13]}}, "on_G₀W₀'s_levels": {"G₀W₀_levels_[binding_eV,kinetic_eV,electrons,make-up]": [[9.2, 59.8, 2, "42% C 2p, 31% O 2p"], [9.8, 80.0, 2, "56% Pd 4d, 20% O 2p"], [10.2, 78.3, 2, "43% Pd 4d, 31% F 2p"], [10.4, 87.2, 2, "50% Pd 4d, 34% F 2p"], [10.7, 77.6, 2, "77% Pd 4d"], [11.2, 68.8, 2, "40% O 2p, 22% C 2p"], [11.9, 70.7, 2, "41% O 2p, 24% F 2p"], [12.7, 72.0, 4, "46% F 2p, 28% Pd 4d"], [13.5, 48.4, 2, "36% O 2p, 29% C 2p"], [13.6, 64.6, 2, "35% F 2p, 25% Pd 4d"], [13.9, 43.8, 2, "35% C 2p, 26% O 2p"], [14.4, 44.3, 2, "40% C 2p, 26% H 1s"], [14.8, 32.1, 2, "56% C 2p, 33% H 1s"], [14.8, 44.2, 2, "44% C 2p, 22% H 1s"], [15.2, 47.9, 2, "48% C 2p, 39% O 2p"], [15.5, 34.6, 2, "52% C 2p, 24% O 2p"], [15.8, 34.2, 2, "56% C 2p, 27% O 2p"], [16.8, 37.3, 2, "52% C 2p"], [17.4, 52.2, 2, "41% O 2p, 37% C 2p"], [18.5, 55.4, 2, "46% O 2p"], [20.0, 48.5, 2, "35% C 2p, 27% C 2s"], [23.2, 38.6, 2, "44% C 2s, 30% C 2p"], [24.5, 41.5, 2, "48% C 2s, 22% C 2p"], [25.3, 46.0, 2, "54% C 2s, 22% C 2p"], [32.3, 71.9, 4, "57% O 2s"], [32.9, 105.7, 2, "91% F 2s"], [61.4, 71.0, 4, "100% Pd 4p", "DFT's"], [62.2, 71.0, 2, "99% Pd 4p", "DFT's"], [97.0, 45.5, 2, "99% Pd 4s", "DFT's"], [281.1, 435.4, 10, "99% C 1s", "DFT's"], [524.0, 793.8, 4, "100% O 1s", "DFT's"], [670.9, 1012.9, 2, "100% F 1s", "DFT's"]], "BEB_cross_section_Å²": {"10 eV": 0.104, "12 eV": 0.835, "15 eV": 2.71, "20 eV": 7.22, "30 eV": 14.1, "50 eV": 20.4, "70 eV": 22.3, "100 eV": 22.4, "200 eV": 18.8, "500 eV": 11.6, "1000 eV": 7.14}, "its_peak": {"eV": 86, "Å²": 22.6}, "BEB_rate_coefficient_for_Maxwellian_electrons_m³_per_s": {"kT = 2 eV": 4.8e-16, "kT = 3 eV": 3.9e-15, "kT = 5 eV": 2.6e-14, "kT = 10 eV": 1.4e-13}, "agreement": "Its first level, at 9.15 eV, is 1% above ωB97M-V's vertical ionisation energy without its spin–orbit shift. Its peak is 23% above that on Hartree–Fock's levels, and its rate at kT = 3 eV is 69% above theirs."}, "in_ωB97M-V": {"dipole_moment_D": 6.29, "mean_polarisability_Å³": 15.4}, "atoms_in_ωB97X-D3(BJ)_Å": "Pd 0.000 0.000 0.000; F -0.425 1.102 -1.477; C -3.730 -1.537 1.252; C -2.241 -1.295 1.222; O -1.875 -0.506 0.289; C -1.414 -1.921 2.170; C -0.020 -1.784 2.259; C 0.742 -2.519 3.332; O 0.703 -1.069 1.490; H -4.022 -2.230 2.050; H -4.243 -0.573 1.392; H -4.046 -1.937 0.277; H -1.899 -2.569 2.899; H 1.290 -1.790 3.946; H 0.084 -3.118 3.973; H 1.488 -3.175 2.856", "run_times": ["ωB97X-D3(BJ) relaxations of a neutral species, with its vibrations, and its single points in four functionals and with spin–orbit coupling, and its ions at that structure, its Hartree–Fock orbitals and its dipole in small fields, in PySCF (16 atoms): 1,096 s on 8 vCPUs (AMD EPYC).", "ωB97X-D3(BJ) single points of a neutral and its cation, with the neutral's Hartree–Fock orbitals and G0W0 levels, in PySCF (16 atoms): 166 s on 8 vCPUs (AMD EPYC)."]}